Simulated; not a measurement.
{"formula": "Sc2CrAuC", "space_group": "P4/mmm", "property": "relaxed structure and formation energy", "method": {"name": "r²SCAN", "program": "our DFT code", "known_error": "On magnetic metals in our tests, it missed measured formation enthalpies by 0.08 eV per atom and volumes by 2% on average. Its competing phases and elements may have used any of our builds. Put on one zero, their energies agreed within 0.13 meV per atom in nine of ten, but about one magnetic run in fifty ended in another state."}, "notes": ["A learned potential took the relaxation's first steps, and DFT finished it. No distortion of lower symmetry was looked for, except any that an order of spins or orbitals brings, so the crystal may be unstable against one.", "The values with spin–orbit coupling rest on a further run, with no atom moved and the spins started along c. All the others leave it out. In our tests on six compounds, our DFT code and VASP differed by 0.01 eV per atom on average in the coupling's effect on the formation energy.", "The hull is built from a list of measured and predicted phases of these elements, in the same method. Most of those were relaxed by a learned potential and then loosely by DFT, which in a few left the potential's cell as it was.", "In our tests the cohesive energies of 22 transition metals missed by 0.4 eV per atom on average, and a compound carries its elements' errors in proportion.", "The states at the Fermi level are averaged over about 0.1 eV.", "Our list of phases has no other structure of this formula, so none was compared.", "r²SCAN puts the magnetic metals Cr, Fe and Co too low in energy beside many of their compounds, so one that has been made can seem unstable, most of all where that element is among its competing phases. In our tests, the formation energies of CoSb, Co₂P, Zr₂Co, HfCo₂, FeGe, FeSi and Cr₃Si lay about 0.1 to 0.2 eV per atom above measured ones, but those of Pt's alloys with Cr or Fe (CrPt₃, FePt, FePt₃ and Fe₃Pt) lay about as far below.", "r²SCAN can give a metal moments that are too large, or that the real one lacks, and can choose the wrong order."], "values": {"formation_energy_eV_per_atom": -0.583, "energy_above_hull_meV_per_atom": 21, "cohesive_energy_eV_per_atom": 5.1, "band_gap_eV": 0.0, "states_at_fermi_level_per_eV_per_atom": 0.38, "unenhanced_sommerfeld_coefficient_mJ_per_K2_per_mol_of_atoms": 0.9, "density_g_per_cm3": 7.22, "volume_Å3_per_atom": 16.13, "magnetic_order": "ferromagnetic", "kind_of_order_is_decided_in_this_method": true, "net_moment_μB_per_formula_unit": 2.46, "formation_energy_with_spin_orbit_eV_per_atom": -0.596, "band_gap_with_spin_orbit_eV": 0.0, "states_at_fermi_level_with_spin_orbit_per_eV_per_atom": 0.38, "dimensions_of_bonding": 3, "is_polar": false, "nearest_neighbours_Å": {"Cr–C": 1.93, "Sc–C": 2.29, "Sc–Au": 2.99}, "neighbours": {"Sc": "2 C at 2.29 Å (180° apart), 4 Cr at 2.99 Å, 4 Au at 2.99 Å and 4 Sc at 3.23 Å", "Cr": "2 C at 1.93 Å (180° apart), 8 Sc at 2.99 Å and 4 Au at 3.23 Å", "Au": "8 Sc at 2.99 Å and 4 Cr at 3.23 Å [cuboctahedron]", "C": "2 Cr at 1.93 Å (180° apart) and 4 Sc at 2.29 Å [CCr₂Sc₄ octahedron]"}, "shortest_distances_of_other_pairs_Å": {"Cr–Cr": 3.86, "Au–Au": 3.86}, "lowest_mixture_of_other_formulas": [{"formula": "Sc3CrC4", "space_group": "Immm", "share_of_atoms": 0.32, "formation_energy_eV_per_atom": -0.552, "structure_is_from": "Alexandria"}, {"formula": "ScAu", "space_group": "Cmcm", "share_of_atoms": 0.32, "formation_energy_eV_per_atom": -0.86, "structure_is_by_analogy": true}, {"formula": "Sc3AuC", "space_group": "Pnma", "share_of_atoms": 0.2, "formation_energy_eV_per_atom": -0.76, "structure_is_from": "OQMD"}, {"formula": "Cr", "share_of_atoms": 0.16}], "energy_above_that_mixture_meV_per_atom": 21}, "structure": {"cell": {"a": 4.574, "c": 3.855}, "sites": [["Sc", "2e", 0, 0.5, 0.5], ["Cr", "1a", 0, 0, 0], ["Au", "1c", 0.5, 0.5, 0], ["C", "1b", 0, 0, 0.5]], "relaxed_in": "r²SCAN", "before_relaxation": {"source": "a calculated one from the Alexandria database", "space_group": "P4/mmm", "cell": {"a": 4.55, "c": 3.802}, "sites": [["Sc", "2e", 0, 0.5, 0.5], ["Cr", "1a", 0, 0, 0], ["Au", "1c", 0.5, 0.5, 0], ["C", "1b", 0, 0, 0.5]]}}, "notes_on_the_results": {"notes": ["The formation energy is relative to hcp Sc (ferromagnetic in r²SCAN, unlike the real metal; the moments lower that metal by about 40 meV per Sc atom), antiferromagnetic bcc Cr, fcc Au and graphite.", "The ScAu in the mixture lies 5 meV per atom below a measured form, which is in space group Pm-3m (COD 1510291)."]}, "run_times": {"relaxation_and_ground_state": ["The learned potential PET-OMat, first guess at the structure, which DFT may not use (5 atoms): 10 s on 4 vCPUs (AMD EPYC).", "Our DFT code, r²SCAN single point, 13 runs: from 8 s (5 atoms, 108 k-points, spin-polarised) to 26 s (5 atoms, 640 k-points, spin-polarised, light settings) on 4 vCPUs, summing to 3.4 min.", "Our DFT code, r²SCAN single point, 2 runs (spin-polarised): 14 s (10 atoms, 540 k-points) and 18 s (20 atoms, 160 k-points, light settings) on 16 vCPUs (AMD EPYC).", "Our DFT code, r²SCAN relaxation (5 atoms, 448 k-points, spin-polarised, 5 steps): 17 s on 4 vCPUs (AMD EPYC).", "Our DFT code, r²SCAN relaxation, 2 runs (10 atoms, 250 k-points, spin-polarised, 5 steps): 14 to 17 s each on 16 vCPUs (AMD EPYC).", "Our DFT code, r²SCAN single point with band energies (5 atoms, 1,134 k-points, bands at 246 k-points, spin-polarised): 8 s on 16 vCPUs (AMD EPYC).", "Our DFT code, r²SCAN single point with density of states (5 atoms, 250 k-points, 2,000-point k-mesh for the density of states, spin-polarised): 26 s on 4 vCPUs (Intel Xeon).", "Our DFT code, r²SCAN+SOC single point with density of states (5 atoms, 250 k-points, 2,000-point k-mesh for the density of states): 11 s on 16 vCPUs (AMD EPYC).", "Together these used 39 vCPU-minutes."]}}